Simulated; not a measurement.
{"formula": "RbBe2P3O10", "space_group": "C2/c", "property": "point defect", "of": {"defect": "interstitial H"}, "method": {"name": "HSE06 supercell at one k-point, with the atoms held where r²SCAN left them after a search in PBEsol, and corrected for its size", "program": "VASP 6.6.1, with our DFT code for the band gap and the permittivities, and pydefect 0.10.1 for the correction", "known_error": "Hydrogen's levels were 0.09 eV from measured ones on average in eight semiconductors, though in wide gaps it came out deep where a shallow state is also seen."}, "notes": ["Charges from +1 to −1 were calculated, in a supercell of 128 atoms whose images lie 12.2 Å apart. There, at one mean-value k-point, away from Γ, VASP relaxed eleven defect structures with PBEsol, and then, with r²SCAN, the best at each charge that the defect held. A relaxation stops, often at its first step in the second functional, once it is predicted to gain under 4 meV more in the first or 8 meV in the second, and that gain is counted. One that runs out of steps may have up to 50 meV left. The size correction (after Kumagai and Oba) uses a static permittivity of 4.7 to 6.1 by axis.", "Only its likeliest places were calculated, so a lower one may have been missed. Only the nearest neighbours are listed, so longer bonds may be left out.", "The remaining notes are on the crystal's structure and ground state.", "The gap in r²SCAN is typically 20 to 30% too narrow, by our tests."], "caution": "Some of these results are doubtful; see the notes after them.", "values": {"host_band_gap_eV": 7.6, "stable_charges": [1, -1], "transition_levels": [{"charges": "+1/-1", "above_valence_band_eV": 4.17, "below_conduction_band_eV": 3.43}]}, "structure": {"cell": {"a": 12.213, "b": 8.715, "c": 8.956, "beta": 117.4}, "sites": [["Rb", "4e", 0, 0.2001, 0.25], ["Be", "8f", 0.2438, 0.0438, 0.0623], ["P", "4e", 0, 0.6188, 0.25], ["P", "8f", 0.1828, 0.1849, 0.7467], ["O", "8f", 0.0486, 0.2709, 0.6523], ["O", "8f", 0.106, 0.4727, 0.8763], ["O", "8f", 0.1707, 0.0675, 0.8625], ["O", "8f", 0.1955, 0.115, 0.6018], ["O", "8f", 0.2246, 0.1893, 0.1629]], "relaxed_in": "r²SCAN", "starting_structure": "a measured one from the Crystallography Open Database"}, "ground_state": {"method": "r²SCAN", "program": "our DFT code", "energy_above_hull_meV_per_atom": 0, "magnetic_order": "none"}, "notes_on_the_results": {"notes": ["VASP then ran HSE06 on three of the defect's structures and on the perfect cell, with the atoms held. Those are the states that were stable in r²SCAN or might become so, and the hybrid hasn't tested any other charge. The valence-band top is the perfect cell's highest level, moved by r²SCAN's step from its k-point to the true top, and the gap of 7.6 eV is HSE06's by our DFT code.", "As the Fermi level rises through the gap, the defect's charge goes from +1 to −1. (+1/−1) lies 4.17 eV above the valence-band top and 3.43 eV below the conduction-band bottom. It takes more than one electron at once (negative U), and there the charge 0 lies 2.35 eV higher.", "Counting from the valence-band top, the study from r²SCAN's energies, in the same gap, has (+1/−1) at 4.08 eV.", "At a charge of +1, it has 1 O at 1.11 Å. At a charge of −1, it has 1 P at 1.40 Å, and one P atom has moved 1.0 Å towards it.", "HSE06 often makes so wide a gap too narrow, by a few tenths of an eV or, in the widest, by over 2 eV, so levels may lie further from one edge or both than is given, and one just inside the true gap may be missed."]}, "run_times": {"this_property": ["Our DFT code, r²SCAN single point (32 atoms, 3×3×3 k-mesh): 12 s on 4 vCPUs (AMD EPYC).", "Our DFT code, HSE06 single point with band energies (32 atoms, 16 k-points, bands at 1 k-point): 68 s on 16 vCPUs (AMD EPYC).", "Our DFT code, r²SCAN single point with band energies (32 atoms, 48 k-points, bands at 4 k-points): 10 s on 16 vCPUs (AMD EPYC).", "Our DFT code, r²SCAN DFPT Γ-point phonons, permittivity and Born charges with their ground state (32 atoms, 3×3×3 k-mesh, further k-points of its own for the field's response): 52 s on 16 vCPUs (AMD EPYC).", "pydefect, finite-size charge corrections, 13 runs: 2 to 6 s each on 4 vCPUs, summing to 36 s.", "Its runs, timed or not, include those on the perfect crystal, and the semilocal search for the defect's structures."]}}